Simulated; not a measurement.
{"formula": "Rb3LiV2F9", "space_group": "C2/m", "property": "relaxed structure and formation energy", "method": {"name": "r²SCAN+U (U = 1 eV on V)", "program": "dft", "known_error": "On oxides and halides with a U in our tests, it missed measured formation enthalpies by 0.03 eV per atom and volumes by 1% on average. Its competing phases and elements may have used any of our builds. Put on one zero, their energies agreed within 0.13 meV per atom in nine of ten, but about one magnetic run in fifty ended in another state."}, "notes": ["A learned potential took the relaxation's first steps, and DFT finished it. No distortion of lower symmetry was looked for, except any that an order of spins or orbitals brings, so the crystal may be unstable against one.", "The hull is built from a list of measured and predicted phases of these elements, in the same method. Most of those were relaxed by a learned potential and then loosely by DFT, which in a few left the potential's cell as it was.", "The energies of the metals with a U, and of O₂, F₂ and Cl₂, each have a shift that is fitted to measured formation enthalpies.", "In our tests on fluorides of Cr and Co, the method favoured the metal's higher valence by about 0.2 eV per metal atom, which bears on the energy above the hull.", "The states at the Fermi level are averaged over about 0.1 eV.", "A label such as Rb1 counts that element's sites, in the structure's order.", "The formation energy is relative to bcc Rb, bcc Li, V's fitted energy and F₂'s fitted energy.", "Our list of phases has no other structure of this formula, so none was compared.", "r²SCAN+U can choose the wrong magnetic order, or give one to a crystal that really has none.", "With a U, an order of the d orbitals can distort a crystal far more than it really does."], "caution": "Some of these results are doubtful; see the notes after them.", "values": {"formation_energy_eV_per_atom": -3.147, "energy_above_hull_meV_per_atom": 12, "band_gap_eV": 0.0, "states_at_fermi_level_per_eV_per_atom": 0.18, "unenhanced_sommerfeld_coefficient_mJ_per_K2_per_mol_of_atoms": 0.41, "density_g_per_cm3": 4.25, "volume_Å3_per_atom": 13.98, "magnetic_order": "antiferromagnetic", "kind_of_order_is_decided_in_this_method": true, "net_moment_μB_per_formula_unit": 0.0, "dimensions_of_bonding": 3, "is_polar": false, "nearest_neighbours_Å": {"V–F": 1.97, "Li–F": 2.13, "Rb–F": 2.86}, "neighbours": {"Rb1": "12 F at 2.87 to 2.92 Å [RbF₁₂ cuboctahedron]", "Rb2": "12 F at 2.86 to 3.00 Å [RbF₁₂ cuboctahedron]", "Li": "6 F (4 at 2.13 and 2 at 2.15 Å) [LiF₆ octahedron]", "V": "6 F at 1.97 to 2.09 Å [VF₆ octahedron]", "F1 and F2": "2 V at 2.05 to 2.09 Å (180° apart) and 4 Rb at 2.89 to 3.00 Å", "F3 and F4": "1 V at 1.97 to 2.01 Å, 1 Li at 2.13 to 2.15 Å and 4 Rb at 2.86 to 2.92 Å"}, "shortest_distances_of_other_pairs_Å": {"Rb–V": 3.48, "Rb–Li": 3.53, "Rb–Rb": 3.99}, "lowest_mixture_of_other_formulas": [{"formula": "Rb2LiVF6", "space_group": "Fm-3m", "share_of_atoms": 0.667, "formation_energy_eV_per_atom": -3.201, "structure_is_from": "the Materials Project"}, {"formula": "RbVF3", "space_group": "Pm-3m", "share_of_atoms": 0.333, "formation_energy_eV_per_atom": -3.074, "structure_is_from": "the Materials Project"}], "energy_above_that_mixture_meV_per_atom": 12}, "structure": {"cell": {"a": 10.141, "b": 5.786, "c": 7.149, "beta": 90.87}, "sites": [["Rb", "2a", 0, 0, 0], ["Rb", "4i", 0.3338, 0, 0.6532], ["Li", "2c", 0, 0, 0.5], ["V", "4i", 0.333, 0, 0.167], ["F", "2b", 0, 0.5, 0], ["F", "4e", 0.25, 0.25, 0], ["F", "4i", 0.1702, 0, 0.3239], ["F", "8j", 0.0864, 0.257, 0.6766]], "relaxed_in": "r²SCAN+U (U = 1 eV on V)", "before_relaxation": {"source": "a calculated one from the Alexandria database", "space_group": "P-3m1", "cell": {"a": 5.942, "c": 7.283}, "sites": [["Rb", "1a", 0, 0, 0], ["Rb", "2d", "1/3", "2/3", 0.3488], ["Li", "1b", 0, 0, 0.5], ["V", "2d", "1/3", "2/3", 0.8338], ["F", "3e", 0.5, 0, 0], ["F", "6i", 0.1713, 0.8287, 0.6773]]}}, "notes_on_the_results": {"notes": ["The crystal's relaxation began in space group P-3m1 with 15 atoms in the primitive cell, and didn't keep that symmetry.", "Through its 6 F, Li shares corners with 6 V. Through its 6 F, V shares corners with 3 Li and 3 V (V–F–V 180°). That count leaves out Rb.", "Occupations of the d shells' natural orbitals, out of 1 for each spin, with U = 1 eV on V: V, majority 1.00 × 2, 0.56, 0.16, 0.14 and minority 0.14, 0.13, 0.06, 0.05 × 2.", "The electrons with a U may settle in several states, and this is the lowest that a search found in this cell. The orbitals with a U have less symmetry than the starting structure, and the atoms were free to follow.", "Any gap is under 0.05 eV. Its Fermi level lies about 0.3 eV above a gap of about 0.4 eV, with 2 electrons between them for every 30 atoms, and about 0.2 eV below a gap of about 2.4 eV, with 2 holes between them for every 30 atoms.", "The crystal comes out as a metal with its U, which suits insulators: a U favours moments, and an order of charges or orbitals that would open a gap can be missed."]}, "run_times": {"relaxation_and_ground_state": ["The learned potential PET-OMat, first guess at the structure, which DFT may not use (15 atoms): 9 s on 4 vCPUs (AMD EPYC).", "r²SCAN+U single point (15 atoms, 4×4×4 k-mesh, spin-polarised): 46 s on 4 vCPUs (Intel Xeon).", "r²SCAN+U search for the lowest filling of the orbitals, 3 runs (spin-polarised, light settings): from 46 s (30 atoms, 8 k-points) to 3.3 min (15 atoms, 18 k-points) on 4 vCPUs (Intel Xeon), summing to 5.3 min.", "r²SCAN+U single point, 8 runs (15 atoms): from 13 s (84 k-points, light settings) to 76 s (4×4×4 k-mesh, spin-polarised) on 4 vCPUs (Intel Xeon), summing to 4.3 min.", "r²SCAN+U single point, 24 runs (spin-polarised): from 7 s (15 atoms, 90 k-points, light settings) to 2.3 min (30 atoms, 240 k-points) on 16 vCPUs, summing to 13 min.", "r²SCAN+U relaxation, 9 runs (spin-polarised): from 22 s (15 atoms, 180 k-points, 3 steps) to 5.5 min (30 atoms, 240 k-points, 4 steps) on 16 vCPUs (Intel Xeon), summing to 18 min.", "r²SCAN+U single point with band energies (30 atoms, 240 k-points, bands at 344 k-points, spin-polarised): 3.5 min on 16 vCPUs (Intel Xeon).", "Together these used 9.9 vCPU-hours."]}}